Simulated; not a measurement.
{"formula": "Au3ScO6", "space_group": "P-1", "property": "point defect", "of": {"defect": "O vacancy", "site": ["O", "2i", 0.3172, 0.6549, 0.6745]}, "method": {"name": "HSE06 supercell at one k-point, with the atoms held where r²SCAN left them after a search in PBEsol, and corrected for its size", "program": "VASP 6.6.1, with our DFT code for the band gap and the permittivities, and pydefect 0.10.1 for the correction", "known_error": "Seven anion vacancies' levels were 0.5 eV from measured ones on average."}, "notes": ["The remaining notes are on the crystal's structure and ground state.", "In our tests on compounds of Rh, Ir, Pd, Pt or Au with oxygen or a halogen, the gap in r²SCAN was typically 30 to 50% narrower than HSE06's, which may itself be too wide."], "caution": "Some of these results are doubtful; see the notes after them.", "values": {"host_band_gap_eV": 2.54, "stable_charges": [0, -1], "transition_levels": [{"charges": "0/-1", "above_valence_band_eV": 1.99, "below_conduction_band_eV": 0.54}]}, "structure": {"cell": {"a": 4.367, "b": 5.727, "c": 5.832, "alpha": 67.9, "beta": 87.1, "gamma": 90.82}, "sites": [["Au", "1a", 0, 0, 0], ["Au", "1e", 0.5, 0.5, 0], ["Au", "1f", 0.5, 0, 0.5], ["Sc", "1g", 0, 0.5, 0.5], ["O", "2i", 0.1793, 0.1435, 0.6517], ["O", "2i", 0.2393, 0.6884, 0.154], ["O", "2i", 0.3172, 0.6549, 0.6745]], "relaxed_in": "r²SCAN", "starting_structure": "a guess, made by putting other elements into another crystal's structure, and relaxing or resizing it with learned potentials"}, "ground_state": {"method": "r²SCAN", "program": "our DFT code", "energy_above_hull_meV_per_atom": 0, "magnetic_order": "none"}, "notes_on_the_results": {"notes": ["Charges from +2 to −2 were calculated, in a supercell of 60 atoms whose images lie 9.6 Å apart. There, at one mean-value k-point, away from Γ, VASP relaxed 14 defect structures with PBEsol, and then, with r²SCAN, the best at each charge that the defect held. A relaxation stops, often at its first step in the second functional, once it is predicted to gain under 4 meV more in the first or 8 meV in the second, and that gain is counted. One that runs out of steps may have up to 50 meV left. The size correction (after Kumagai and Oba) uses a static permittivity of 9.4 to 12.9 by axis. Of three sites it is on the one that is lowest at a charge of +2, by 0.21 and 0.42 eV in PBEsol. Its other charges were started only there, and on another site its levels may differ.", "VASP then ran HSE06 on three of the defect's structures and on the perfect cell, with the atoms held. Those are the states that were stable in r²SCAN or might become so, and the hybrid hasn't tested any other charge. The valence-band top is the perfect cell's highest level, moved by r²SCAN's step from its k-point to the true top, and the gap of 2.5 eV is HSE06's by our DFT code. These values leave out spin–orbit coupling, which narrows the ground state's gap by 0.02 eV.", "As the Fermi level rises through the gap, the defect's charge goes from 0 to −1. (0/−1) lies 1.99 eV above the valence-band top and 0.54 eV below the conduction-band bottom. No positive state was found to be stable in the gap.", "Counting from the valence-band top, the study from r²SCAN's energies, in the same gap, has (0/−1) at 1.92 eV. Not all of that study's levels are settled.", "At a charge of 0, its 2 nearest Au (at first 1.98 Å away) move about 0.15 Å inwards, and its nearest Sc (at first 2.13 Å away) moves about 0.25 Å outwards. At a charge of −1, with one unpaired electron and 56% of the atoms' spin on two Au, its 2 nearest Au (at first 1.98 Å away) move about 0.2 Å inwards, and its nearest Sc (at first 2.13 Å away) moves about 0.2 Å outwards.", "At a charge of −2, HSE06 leaves a force of 1.0 eV/Å, net of any in the perfect cell, on an atom of a localised state that misses being stable by 0.18 eV, so that state might gain up to some tenths of an eV by relaxing.", "HSE06 often makes so wide a gap too narrow, by a few tenths of an eV or, in the widest, by over 2 eV, so levels may lie further from one edge or both than is given, and one just inside the true gap may be missed."]}, "run_times": {"this_property": ["Our DFT code, r²SCAN single point (10 atoms, 72 k-points): 9 s on 4 vCPUs (AMD EPYC).", "Our DFT code, HSE06 single point with band energies (10 atoms, 120 k-points, bands at 4 k-points): 76 s on 16 vCPUs (AMD EPYC).", "Our DFT code, r²SCAN single point with band energies (10 atoms, 140 k-points, bands at 4 k-points): 14 s on 4 vCPUs (AMD EPYC).", "Our DFT code, r²SCAN DFPT Γ-point phonons, permittivity and Born charges with their ground state (10 atoms, 180 k-points, further k-points of its own for the field's response): 63 s on 16 vCPUs (AMD EPYC).", "pydefect, finite-size charge corrections, 15 runs: 2 to 4 s each on 4 vCPUs (AMD EPYC), summing to 37 s.", "Its runs, timed or not, include those on the perfect crystal, and the semilocal search for the defect's structures."]}}